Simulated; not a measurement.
{"formula": "La3Co2Sn7", "space_group": "Cmmm", "property": "Bader charges", "method": {"name": "r²SCAN, with Bader's analysis of the density", "program": "our DFT code", "known_error": "In our tests on over 100 crystals, our DFT code's and VASP's mean charges of an element differed by 0.01 e in the median, and by about 0.3 e at most, in perchlorates, where our DFT code's match a calculation with all the electrons."}, "notes": ["Sites are numbered by element in the order of the structure's list, and are given only where an element's atoms differ by 0.05 e or more.", "A Bader charge is not an oxidation state: in a salt it's usually smaller, and in an alloy it also counts how the atoms share the space.", "Our own script averages the atoms' charges, and gives any maximum of the density on a bond between two like atoms of a non-metal or metalloid to those atoms.", "Electrons between the atoms, as in an electride, count as an atom's unless the density has a maximum there.", "The values leave out spin–orbit coupling.", "The remaining notes are on the crystal's structure and ground state.", "r²SCAN puts the magnetic metals Cr, Fe and Co too low in energy beside many of their compounds, so one that has been made can seem unstable, most of all where that element is among its competing phases."], "caution": "The crystal's structure or ground state is in some doubt; see the notes after the results.", "values": {"mean_charges_e": {"La": 1.4, "Co": -0.55, "Sn": -0.45}, "charges_of_unlike_sites_e": {"La1": 1.34, "La2": 1.44, "Sn1": -0.48, "Sn2": -0.79, "Sn3": -0.26, "Sn4": -0.27}, "mean_basin_volumes_Å3": {"La": 23.6, "Co": 16.4, "Sn": 27.6}}, "structure": {"cell": {"a": 4.62, "b": 27.691, "c": 4.639}, "sites": [["La", "2a", 0, 0, 0], ["La", "4j", 0, 0.3152, 0.5], ["Co", "4i", 0, 0.1271, 0], ["Sn", "2c", 0.5, 0, 0.5], ["Sn", "4i", 0, 0.2174, 0], ["Sn", "4i", 0, 0.4094, 0], ["Sn", "4j", 0, 0.0907, 0.5]], "relaxed_in": "r²SCAN", "starting_structure": "a measured one from the Crystallography Open Database"}, "ground_state": {"method": "r²SCAN", "program": "our DFT code", "energy_above_hull_meV_per_atom": 4, "magnetic_order": "ferromagnetic"}, "notes_on_the_results": {"notes": ["The remaining notes are on the crystal's structure and ground state.", "DFT often gives a metal weak moments that the real one lacks, so this one's may not be real."]}, "run_times": {"this_property": ["Our DFT code, r²SCAN single point with Bader charges (12 atoms, 480 k-points, spin-polarised): 73 s on 16 vCPUs (AMD EPYC)."]}}